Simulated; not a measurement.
{"formula": "PbTiO4", "space_group": "I4_1md", "property": "relaxed structure and formation energy", "method": {"name": "r²SCAN", "program": "dft", "known_error": "On oxides and halides in our tests, it missed measured formation enthalpies by 0.07 eV per atom and volumes by 1% on average. Its competing phases and elements may have used one too. Put on one zero, their energies agreed within 0.13 meV per atom in nine of ten, but about one magnetic run in fifty ended in another state."}, "notes": ["A learned potential took the relaxation's first steps, and DFT finished it. No distortion of lower symmetry was looked for, except any that an order of spins or orbitals brings, so the crystal may be unstable against one.", "The values with spin–orbit coupling rest on a further run, with no atom moved. All the others leave it out. In our tests on four compounds of Pb, formation energies lay 0.12 eV per atom below measured enthalpies on average without the coupling, and 0.03 below with it.", "The hull is built from a list of measured and predicted phases of these elements, in the same method. Most of those were relaxed by a learned potential and then loosely by DFT, which in a few left the potential's cell as it was.", "In our tests the cohesive energies of 22 transition metals missed by 0.4 eV per atom on average, and a compound carries its elements' errors in proportion.", "Without spin–orbit coupling, which lowers free atoms of Tl, Pb, Bi and Po, the cohesive energy is too high.", "A label such as O1 counts that element's sites, in the structure's order.", "The formation energy is relative to fcc Pb, ω-Ti (lower in r²SCAN than its usual form) and O₂ molecules.", "Our list of phases has no other structure of this formula, so none was compared.", "The gap in r²SCAN is typically 20 to 30% too narrow, by our tests."], "values": {"formation_energy_eV_per_atom": -2.07, "energy_above_hull_meV_per_atom": 75, "cohesive_energy_eV_per_atom": 5.21, "band_gap_eV": 1.52, "gap_is_direct": true, "least_direct_gap_eV": 1.52, "density_g_per_cm3": 7.27, "volume_Å3_per_atom": 12.15, "magnetic_order": "none", "formation_energy_with_spin_orbit_eV_per_atom": -2.027, "band_gap_with_spin_orbit_eV": 1.54, "least_direct_gap_with_spin_orbit_eV": 1.54, "dimensions_of_bonding": 3, "is_polar": true, "nearest_neighbours_Å": {"Ti–O": 1.96, "Pb–O": 2.1}, "neighbours": {"Pb": "6 O (2 at 2.10, 2 at 2.17 and 2 at 2.19 Å) [PbO₆ octahedron, angles 72 to 106°]", "Ti": "6 O (4 at 1.96 and 2 at 2.04 Å) [TiO₆ octahedron, angles 82 to 96°]", "O1": "2 Ti at 1.96 and 2.04 Å and 1 Pb at 2.19 Å", "O2": "1 Ti at 1.96 Å and 2 Pb at 2.10 and 2.17 Å"}, "shortest_distances_of_other_pairs_Å": {"Pb–Ti": 3.17, "Pb–Pb": 3.73, "Ti–Ti": 3.73}, "lowest_mixture_of_other_formulas": [{"formula": "PbO2", "space_group": "P4_2/mnm", "share_of_atoms": 0.5, "formation_energy_eV_per_atom": -0.964, "structure_is_from": "the Materials Project"}, {"formula": "TiO2", "space_group": "I4_1/amd", "share_of_atoms": 0.5, "formation_energy_eV_per_atom": -3.326, "structure_is_from": "the Materials Project"}], "energy_above_that_mixture_meV_per_atom": 75}, "structure": {"cell": {"a": 6.745, "c": 6.41}, "sites": [["Pb", "4a", 0, 0, 0], ["Ti", "4a", 0, 0, 0.4947], ["O", "8b", 0, 0.3021, 0.5214], ["O", "8b", 0, 0.3105, 0.9758]], "relaxed_in": "r²SCAN", "before_relaxation": {"source": "a calculated one from the Alexandria database", "space_group": "I4_1md", "cell": {"a": 6.846, "c": 6.466}, "sites": [["Pb", "4a", 0, 0, 0], ["Ti", "4a", 0, 0, 0.4939], ["O", "8b", 0, 0.3028, 0.5228], ["O", "8b", 0, 0.3116, 0.9745]]}}, "notes_on_the_results": {"notes": ["Through its 6 O, Pb shares edges with 2 Ti, and corners with 4 Pb (Pb–O–Pb 122°) and 4 Ti. Through its 6 O, Ti shares edges with 2 Pb, and corners with 4 Pb and 4 Ti (Ti–O–Ti 138°).", "The TiO₂ in the mixture lies 14 meV per atom below its usual form, which is in space group P4_2/mnm (COD 9001681).", "No moments survive from a start with parallel spins.", "The band gap is direct, at Γ."]}, "run_times": {"relaxation_and_ground_state": ["The learned potential PET-MAD, first guess at the structure, which DFT may not use (12 atoms): 12 s on 4 vCPUs (Intel Xeon).", "r²SCAN single point, 3 runs (12 atoms): from 7 s (4×4×4 k-mesh, spin-polarised) to 12 s (256 k-points) on 4 vCPUs (Intel Xeon), summing to 28 s.", "r²SCAN relaxation (12 atoms, 4×4×4 k-mesh, 6 steps): 10 s on 4 vCPUs (Intel Xeon 6975P-C).", "r²SCAN single point with band energies, 2 runs (12 atoms, 4×4×4 k-mesh): 17 s (bands at 3 k-points) and 22 s (bands at 60 k-points) on 4 vCPUs (Intel Xeon Platinum 8488C).", "r²SCAN+SOC single point with band energies (12 atoms, 45 k-points, bands at 9 k-points): 51 s on 4 vCPUs (AMD EPYC 7R43).", "Together these used 9.3 vCPU-minutes."]}}